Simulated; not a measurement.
{"formula": "CaYCuTe2S", "space_group": "Cmcm", "property": "barrier to an ion's migration", "of": {"ion": "Cu", "charge": 1, "mechanism": "vacancy", "path": "the easiest"}, "method": {"name": "r²SCAN in a supercell, on paths from nudged elastic bands in the learned potential PET-MAD", "program": "The DFT code, with UPET 0.3.1 and ASE 3.30 for the paths", "known_error": "For vacancies of singly charged cations in eleven crystals in our tests, plain r²SCAN missed measured barriers by 0.1 eV on average, and at worst by 0.3 eV."}, "notes": ["The barrier is the least energy, above the lowest form of one isolated vacancy, at which the hops that were found join into an endless path. The energy to make the vacancy, its binding to other defects, and zero-point motion are left out.", "The supercell has 60 atoms and repeats every 10.4 Å, with the crystal's lattice held. The vacancy is made by removing Cu⁺, against a uniform background charge, so no polaron goes with it.", "The potential's own figures, the neighbours at the saddle and the size corrections come from structures that the learned potential PET-MAD relaxed and DFT didn't. The potential was trained on r²SCAN, and has no notion of charge.", "Each energy has its own size correction, for the strain between the defect and its periodic copies, which the potential finds in a cell of 240 atoms.", "The search follows a limited number of forms and hops, and can miss a lower path.", "Fixed settings of the search for hops, unless a run says otherwise: BFGS relaxes the defect's forms to 0.015 eV/Å or for 150 steps, whichever comes first. Each hop is first relaxed halfway along, in up to 5 of the roomiest ways past the atoms in between. Only hops that may bear on a barrier, and a few more, get a band, by one of those ways. Another way gets one only if its middle lies below that band's top, so a lower way can be missed. A band starts with 5 to 9 images between its ends, and has springs of 1 eV/Å² and the improved tangent. FIRE moves it to 0.3 eV/Å or for 25 steps, and then, with its top image climbing and looser limits for the others, to 0.04 eV/Å or for 80 steps. A band that passes a resting place is split there. A top image that hasn't settled is then moved on its own, by BFGS. A hop is given up if its ends relax to other places, if over 0.12 eV/Å is left on its top image, or if an atom jumps over 2.2 Å between images. In a larger cell BFGS relaxes each form and saddle to 0.01 eV/Å or for 110 steps, with a saddle kept from moving along its unstable mode, or along its band if none is found. It counts as lost there if its fastest atom's distance to one of its 4 nearest neighbours changes by over 0.3 Å. Any band still running 120 minutes into the search is stopped, and so is any relaxation at 180 minutes.", "Fixed settings of the denser bands in PET-MAD: up to 12 hops that still have no saddle, and may decide the easiest path or the barrier that was asked for, get such bands from two starts, and keep the lower. Those have 7 to 35 images between their ends, whatever number the run has set, and springs of 5 eV/Å². FIRE moves them whole for up to 250 steps, and only then do their top images climb, by BFGS. They are given up 220 minutes into the search, and in this potential the search's other two limits on time are 180 minutes longer than usual.", "Fixed settings of DFT's correction of a hop: it takes up to 10 quasi-Newton steps, which start from the potential's force constants and move no atom over 0.2 Å. They end once the next is predicted to change the energy by under 0.02 eV, or 0.06 after the last that is allowed, and that change is added. A saddle whose first forces reach 0.15 eV/Å (rms) is also tested by a step off it, if any step is left.", "The values leave out spin–orbit coupling.", "The remaining notes are on the crystal's structure and ground state.", "r²SCAN puts Cu's and Ag's filled d levels too high, so such a compound's gap is typically 0.6 to 1.1 eV too narrow, and can close.", "With spin–orbit coupling a gap in r²SCAN is usually too narrow, so it needn't be nearer the real one than the gap without."], "caution": "Some of these results are doubtful; see the notes after them.", "structure": {"cell": {"a": 4.145, "b": 13.995, "c": 10.439}, "sites": [["Ca", "4c", 0, 0.28, 0.25], ["Y", "4a", 0, 0, 0], ["Cu", "4c", 0, 0.518, 0.25], ["Te", "8f", 0, 0.3506, 0.5695], ["S", "4c", 0, 0.9287, 0.25]], "relaxed_in": "r²SCAN", "starting_structure": "a calculated one from the Open Quantum Materials Database"}, "values": {"barrier_eV": 0.63, "path_crosses_the_crystal": "along a", "hops_calculated_in_DFT": [{"between": "two Cu sites", "length_Å": 4.14, "direction": "along a", "saddle_above_the_lowest_form_eV": 0.63}], "neighbours_of_the_moving_ion": {"at_the_limiting_saddle": "1 S at 2.32 Å and 4 Te at 2.86 Å", "nearest_other_atom_there": "Ca at 2.88 Å", "nearest_S_there_had_they_not_moved": "2.21 Å", "nearest_S_when_it_is_on_its_lattice_site": "2 at 2.42 Å"}, "size_correction_in_the_barrier_eV": 0.01, "by_the_learned_potential_alone": {"barrier_eV": 0.56, "energies_along_the_limiting_hop_without_size_correction_eV": [0.0, 0.13, 0.22, 0.38, 0.52, 0.55, 0.51, 0.36, 0.21, 0.13, 0.0], "limiting_hop_bows_by_Å": 1.0}}, "ground_state": {"method": "r²SCAN", "program": "dft", "energy_above_hull_meV_per_atom": 67, "magnetic_order": "none"}, "notes_on_the_results": {"notes": ["For the vacancy and the saddle, DFT's energy is that of a structure which the potential relaxed and DFT didn't, since DFT's forces on it were already small.", "On the potential's vacancy and saddle, r²SCAN found forces of 0.04 eV/Å (rms), for which the change from relaxing, under 0.02 eV, was only estimated.", "Of 2 candidate hops, the potential has a finished band for each. With no correction for the cell's size, it has the limiting hop's top at 0.55 eV. The lowest hop that this calculation left to the potential is one of 5.24 Å in the bc plane, with its top at 2.77 eV.", "By the potential alone, on structures that it relaxed and with its size corrections, joining hops into one network in the ac plane takes 2.1 eV more than its own easiest path.", "No barrier is given for all three directions, since Cu's sites don't join up in all three directions by hops of up to 6.3 Å, the longest that the search follows.", "In the supercell the potential has 0.55 eV for the saddle that limits its own easiest path, and on the same structures, with no atom moved, a second potential, PET-OMat, has 0.52 eV."]}, "run_times": {"this_property": ["The learned potential PET-MAD, relaxations and nudged elastic bands for a vacancy's hops, then single points of the smaller cell in PET-OMat (59 atoms, at least 2 paths, minima and saddles relaxed again with 239 atoms): 1.9 min on 16 vCPUs (AMD EPYC).", "The learned potential PET-MAD, finite-difference Hessian to precondition DFT's steps, 2 runs (59 atoms): 33 to 34 s each on 4 vCPUs (Intel Xeon).", "r²SCAN single point, 2 runs (59 atoms, 4 k-points, charged cell): 30 to 32 s each on 4 vCPUs (AMD EPYC).", "Together these used 38 vCPU-minutes."]}}